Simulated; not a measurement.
{"formula": "Co2MnSi", "space_group": "Fm-3m", "property": "relaxed structure and ground state", "method": {"name": "r²SCAN0", "program": "dft", "in_general": "The crystal is relaxed with density functional theory in a plane-wave PAW code, using r²SCAN0, a hybrid of r²SCAN with a quarter of exact exchange, with spin. DFT starts from a learned potential's guess (PET-MAD or PET-OMat) where that lies near the starting structure, and from the starting structure too where the guess goes far. A few collinear magnetic orders are tried wherever a moment survives, and the relaxation keeps the starting symmetry unless such an order lowers it. All this is at 0 K, for perfectly ordered crystals, without zero-point energy, spin–orbit coupling, a Hubbard U or long-range dispersion forces. Here r²SCAN relaxes each crystal first and searches its magnetic orders. r²SCAN0 then relaxes it again on a coarser k-mesh, and its energy is corrected to the usual mesh by the change that r²SCAN shows between the two. In HSE06, where we tested it, that leaves an error of about 2 meV per atom in an insulator, and up to 20 in a metal. Where both functionals give a crystal no moments and a gap of over 0.15 eV, and r²SCAN shows that the coarser mesh displaces its structure, that is corrected in the same way.", "caveats": ["In a magnetic alloy or element, r²SCAN0 has several states of the d orbitals, and one of lower symmetry may lie below this one. In our tests in HSE06 one did in four of eight such metals, by 0.04 to 0.21 eV per atom. Opposed spins can themselves lower the symmetry and reach such a state, so the difference between the two orders may be off by as much.", "The hcp Co that was compared keeps the crystal's symmetry. In our tests in HSE06, a state of its d orbitals with lower symmetry lay up to 0.11 eV per atom below that, though still above fcc Co."]}, "notes": ["In a magnetic alloy or element, r²SCAN0 has several states of the d orbitals, and one of lower symmetry may lie below this one. In our tests in HSE06 one did in four of eight such metals, by 0.04 to 0.21 eV per atom. Opposed spins can themselves lower the symmetry and reach such a state, so the difference between the two orders may be off by as much.", "r²SCAN0 began from r²SCAN's result, and ran on a coarser k-mesh. Its energy is corrected to the usual mesh by the change that r²SCAN shows between the two, which in a metal leaves it uncertain by 5 to 20 meV per atom.", "The hcp Co that was compared keeps the crystal's symmetry. In our tests in HSE06, a state of its d orbitals with lower symmetry lay up to 0.11 eV per atom below that, though still above fcc Co."], "structure": {"cell": {"a": 5.757}, "sites": [["Co", "8c", 0.25, 0.25, 0.25], ["Mn", "4a", 0, 0, 0], ["Si", "4b", 0.5, 0.5, 0.5]], "relaxed_in": "r²SCAN0", "starting_structure": "a calculated one from the Materials Project", "before_relaxation": {"space_group": "Fm-3m", "cell": {"a": 5.585}, "sites": [["Co", "8c", 0.25, 0.25, 0.25], ["Mn", "4a", 0, 0, 0], ["Si", "4b", 0.5, 0.5, 0.5]]}}, "values": {"volume_Å3_per_atom": 11.92, "density_g_per_cm3": 6.99, "formation_energy_eV_per_atom": -0.308, "band_gap_eV": 0.0, "magnetic_order": "antiferromagnetic", "net_spin_moment_μB_per_formula_unit": 0.0, "largest_atomic_spin_moment_μB": 3.88}, "notes_on_the_results": {"notes": ["Relaxed Co₂MnSi: space group Fm-3m, 4 atoms in the primitive cell, 11.92 Å³ per atom, 6.99 g/cm³", "Neighbours: Co has 4 Mn at 2.49 Å, 4 Si at 2.49 Å and 6 Co at 2.88 Å. Mn has 8 Co at 2.49 Å and 6 Si at 2.88 Å. Si has 8 Co at 2.49 Å and 6 Mn at 2.88 Å.", "Formation energy: −0.308 eV per atom, from hcp Co (space group P6_3/mmc, antiferromagnetic in the lowest state that our search found in r²SCAN0, unlike the real metal), antiferromagnetic δ-Mn (space group Im-3m, not its usual form) and Si (space group Fd-3m).", "Magnetism: antiferromagnetic, with no net moment. Spins are opposed in 1/4 of the Co–Mn pairs at 2.49 Å and in half of the Co–Co pairs at 2.88 Å. The moments within atomic spheres, whose radii are about 0.4 of each atom's shortest bond and so grow with it, are Co ±1.71, Mn ±3.88 μB. r²SCAN searched the magnetic orders from eight collinear starts, and its best with opposed spins was then relaxed in r²SCAN0, as were parallel spins. In r²SCAN0 it lies 56 meV per Co or Mn atom below them, give or take 27 on these k-meshes. In r²SCAN itself, the best order with opposed spins lies 182 meV per Co or Mn atom above parallel spins.", "This order strains the crystal by up to 0.8%, which is averaged out in the structure above.", "r²SCAN had relaxed the crystal to 10.88 Å³ per atom.", "Band gap (r²SCAN0): none, so it is a metal."]}, "run_times": {"this_calculation": ["r²SCAN single point, 11 runs (spin-polarised): from 3 s (4 atoms, 6×6×6 k-mesh) to 57 s (16 atoms, 256 k-points, light settings) on 4 vCPUs, summing to 2.8 min.", "r²SCAN single point (8 atoms, 1,323 k-points, spin-polarised): 3 s on one H100 GPU.", "r²SCAN single point (8 atoms, 1,323 k-points, spin-polarised): 7 s on 16 vCPUs (AMD EPYC).", "r²SCAN relaxation, 3 runs (spin-polarised): from 8 s (4 atoms, 1,024 k-points, 5 steps) to 31 s (8 atoms, 490 k-points, 11 steps) on 4 vCPUs, summing to 52 s.", "r²SCAN relaxation, 2 runs (spin-polarised): 6 s (4 atoms, 17×17×17 k-mesh, 4 steps) and 6 s (8 atoms, 500 k-points, 6 steps) on 16 vCPUs (AMD EPYC).", "r²SCAN single point, 3 runs (spin-polarised, light settings): from 11 s (4 atoms, 9×9×9 k-mesh) to 76 s (8 atoms, 512 k-points) on 4 vCPUs, summing to 2.1 min.", "r²SCAN0 single point, 6 runs (spin-polarised): from 51 s to 4.2 min (both of those: 4 atoms, 8×8×8 k-mesh) on 16 vCPUs, summing to 13 min.", "r²SCAN0 relaxation, 2 runs (spin-polarised): 1.7 min (4 atoms, 8×8×8 k-mesh, 2 steps) and 12 min (8 atoms, 256 k-points, 9 steps) on 16 vCPUs.", "Together these used 7.8 vCPU-hours and 3 s of an H100."]}}